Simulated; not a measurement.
{"formula": "Na2CaPuSe4", "space_group": "P2/m", "property": "refractive index and optical absorption", "method": {"name": "r²SCAN+rVV10 by independent particles, moved to HSE06's gap, without excitons, local fields, phonons or spin–orbit coupling", "program": "dft", "known_error": "We have no test on magnets, and in our tests on 54 other crystals with direct gaps over 1.2 eV, it missed the refractive index measured below the gap by 3% on average."}, "notes": ["In a magnet one shift for all transitions is crude, and those within an ion's own shell, which colour many such crystals, are missing. With Pu, spin–orbit coupling could lower the edge by anything from almost nothing to about 1.2 eV, and no value from this spectrum is corrected for that. If p, d or f levels of Pu form a band edge, spin–orbit coupling mixes them, which can brighten a weak or forbidden transition, though not one that parity forbids, and can shrink the spread between polarisations. r²SCAN+rVV10 misplaces the f levels of Pu, so the transitions from or to them are unreliable.", "Spin–orbit coupling, which is left out, splits a partly filled f shell, and may change the gap and this spectrum markedly.", "The onsets share the error of HSE06's gap. We have no test on such magnets, and in our tests on four magnetic dioxides of actinides HSE06 missed the measured gap by 0.3 eV on average.", "The remaining notes are on the crystal's structure and ground state.", "A partly filled 5f shell has several states in r²SCAN, and a calculation can end in one that is up to 0.1 eV per atom above the lowest, with another gap and another ranking of the magnetic orders.", "r²SCAN puts the filled 5f levels of plutonium too high and the empty ones too low, so the real gap may be much wider than r²SCAN's.", "r²SCAN+rVV10 can choose the wrong magnetic order, or give one to a crystal that really has none."], "caution": "The crystal's structure or ground state is in some doubt; see the notes after the results.", "structure": {"cell": {"a": 7.179, "b": 4.196, "c": 7.215, "beta": 109.13}, "sites": [["Na", "1a", 0, 0, 0], ["Na", "1e", 0.5, 0.5, 0], ["Ca", "1f", 0, 0.5, 0.5], ["Pu", "1g", 0.5, 0, 0.5], ["Se", "2m", 0.2575, 0, 0.7337], ["Se", "2n", 0.2657, 0.5, 0.2678]], "relaxed_in": "r²SCAN+rVV10", "starting_structure": "a calculated one from the Alexandria database"}, "values": {"refractive_index_at_long_wavelengths": 2.5, "electronic_permittivity": 6.26, "refractive_index_at_589_nm": 2.98, "refractive_index_at_589_nm_by_polarisation": {"at 47° from c": 2.43, "along b": 2.96, "at 28° from a": 3.46}, "birefringence_at_long_wavelengths": 0.318, "birefringence_at_589_nm": 1.029, "abbe_number": null, "onset_of_direct_absorption_at_1_per_μm_eV": 1.51, "onset_above_band_gap_eV": 0.09, "onset_of_direct_absorption_at_10_per_μm_eV": 1.95, "direct_absorption_at_589_nm_per_μm": 15, "efficiency_of_an_ideal_solar_cell_0.5_μm_thick_by_direct_absorption_percent": 28.8}, "ground_state": {"method": "r²SCAN+rVV10", "program": "dft", "energy_above_hull_meV_per_atom": 12, "magnetic_order": "antiferromagnetic"}, "notes_on_the_results": {"notes": ["Every transition is moved up by 0.67 eV, which makes the least direct gap 1.49 eV, as in HSE06. The band gap in HSE06 is 1.42 eV, and without phonons nothing is absorbed between the two.", "The transition across r²SCAN+rVV10's least direct gap is forbidden or nearly so: its Kane energy 2|p|²/m is under 0.01 eV. The first transition at that point whose mean Kane energy is 1 eV or more lies 2.36 eV higher.", "Some polarisation reaches 1 per μm at 1.49 eV, and at 1.65 eV all of them do, a spread of 0.17 eV. The first polarisation lies at 31° from a and the last along b, 90° apart.", "Up to 8 eV, the mean ε₂, smoothed by 0.1 eV, has peaks of 4.0 at 2.2 eV, 4.9 at 4.7 eV and 7.6 at 7.5 eV.", "Light of 589 nm lies above the direct gap, so the index there is the real part of a complex one, which we haven't tested and which can change fast with the wavelength. The mean index doesn't rise from 656 nm to 486, where it is 3.02 and 2.39, so it has no Abbe number.", "Sunlight (AM1.5G) offers 32.0 mA/cm² above the band gap of 1.42 eV, of which a film 500 nm thick on a mirror, with no reflection at its front, absorbs 27.9 by direct transitions. With only the radiative loss of a perfect absorber with that gap, a film's efficiency would be 28.8%.", "The remaining notes are on the crystal's structure and ground state.", "The ground state's moments on plutonium are the spins alone, without the orbital moments that spin–orbit coupling brings. The real moments on plutonium, and their order, may be quite different, or they may vanish."]}, "run_times": {"this_property": ["HSE06 single point with band energies, 2 runs (16 atoms, 20 k-points, bands at 8 k-points, spin-polarised): 10 to 16 min each on 16 vCPUs.", "PBEsol+U single point, 2 runs (16 atoms, 8 k-points, spin-polarised): 23 to 62 s each on 4 vCPUs (Intel Xeon).", "PBEsol+U search for the lowest filling of the orbitals (16 atoms, 8 k-points, spin-polarised, light settings): 1.9 min on 4 vCPUs (Intel Xeon).", "r²SCAN+rVV10 single point with independent-particle optics, 2 runs (16 atoms, 120 k-points, spin-polarised): 75 s (1 k-point for the optics, 59 empty bands) and 41 min (109 empty bands, k·p interpolation between the k-points) on 16 vCPUs (Intel Xeon).", "Together these used 19 vCPU-hours."]}}